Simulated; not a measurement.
{"formula": "Sr5Rh2Ag2", "space_group": "Cmce", "property": "plasma frequency and Fermi velocity", "method": {"name": "r²SCAN", "program": "The DFT code and BoltzTraP2 26.3.1", "known_error": "In our tests on 28 metals, its plasma frequencies missed the measured ones by 13% in the median and were mostly too high, most of all in the magnets Fe and FeSn, at 1.7 and 2.6 times the measured."}, "notes": ["BoltzTraP2 interpolated the bands from 1205 irreducible k-points. The sums over the Fermi surface are at 300 K, without spin–orbit coupling. The plasma frequency is Drude's, unscreened. All electrons are taken to have one mean free path λ, which isn't calculated. Correlations that make electrons heavier are left out."], "values": {"plasma_frequency_eV": 1.84, "rms_fermi_velocity_1e5_m_per_s": 2.78, "resistivity_times_mean_free_path_1e-16_ohm_m2": 42.9, "lowest_plasma_frequency_eV": 1.71, "highest_plasma_frequency_eV": 1.96, "resistivity_times_mean_free_path_along_best_axis_1e-16_ohm_m2": 38.1, "resistivity_times_mean_free_path_along_worst_axis_1e-16_ohm_m2": 49.5}, "structure": {"cell": {"a": 16.379, "b": 8.175, "c": 8.121}, "sites": [["Sr", "4a", 0, 0, 0], ["Sr", "16g", 0.1268, 0.1736, 0.3291], ["Rh", "8f", 0, 0.1144, 0.6122], ["Ag", "8d", 0.2109, 0, 0]], "relaxed_in": "r²SCAN", "starting_structure": "a calculated one from the Alexandria database"}, "ground_state": {"method": "r²SCAN", "program": "dft", "energy_above_hull_meV_per_atom": 59, "magnetic_order": "none"}, "notes_on_the_results": {"notes": ["The plasma frequency is 1.96 eV along c, 1.85 along b and 1.71 along a, with a root mean square of 1.84. On their own k-mesh, these sums have 0.51 states per eV and atom at the Fermi level.", "The resistivity times λ is 38.1 × 10⁻¹⁶ Ω m² along c, 42.5 along b and 49.5 along a, with a harmonic mean of 42.9."]}, "run_times": {"this_property": ["r²SCAN single point with band energies, 10 runs (18 atoms, 90 k-points): from 15 s (bands at 32 k-points) to 2.5 min (bands at 320 k-points) on 16 vCPUs, summing to 9.1 min.", "BoltzTraP2, band interpolation and Boltzmann transport, 5 runs (18 atoms, 9 bands): from 3 s (32 irreducible k-points) to 11 s (1,205 irreducible k-points) on 4 vCPUs (AMD EPYC), summing to 24 s.", "Together these used 2.4 vCPU-hours."]}}